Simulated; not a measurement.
{"material": "amorphous AlN", "defect": "Al vacancy", "method": "These results are calculated by density functional theory, in the hybrid HSE06 unless a key names another functional. The film is modelled by 6 periodic cells, with no surface, which were chosen from 12 for a low energy and a wide gap. First the learned potential PET-MAD-S 1.6 quenched them from the melt at about 100 K/ps, with springs to keep hot anions from pairing. r²SCAN then aged each by keeping whichever of over 100 local disturbances lowered it, and r²SCAN+rVV10 relaxed it to zero stress. Plain r²SCAN then relaxed its atoms once more. Each site is a random Al atom of a cell. The film only relaxes about the defect, and isn't melted or annealed with it. The search can move the defect by a bond or more, and to another place at each charge. Our plane-wave PAW DFT code relaxed each charge at fixed volume and spin, first in r²SCAN (500 eV) from distorted starts and from the neighbouring charges' structures, and then in HSE06 (450 eV) from the best of those, at the k-point (¼, ¼, ¼), with Γ too for the band edges. Spin–orbit coupling and zero-point motion are left out. Charged cells have Kumagai and Oba's correction, and vertical levels that of Gake et al., both in our own code, with the film's dielectric constants from perturbation theory in r²SCAN, at Γ in one to three of its cells.", "known_error": "In our tests, mostly on vacancies, H and main-group guests in oxides and nitrides, a site's thermodynamic level in HSE06 moved by 0.05 eV in VASP at the same structures (root mean square), by 0.2 in a cell four times as large, and by 0.2 with 60% more starts, which moved a mean of six sites by 0.1. Most hardly moved, and a few by 1 eV or more. Those starts moved HSE06's vertical levels by 0.4 eV, and formation energies in both HSE06 and r²SCAN by 0.2, apart from two sites in Si₃N₄. Where we compared them, HSE06's gaps of such cells lay from about 1.5 eV under measured ones (SiO₂ and AlN) to about 1 over (Nb₂O₅), so whether a level near an edge is in a real film's gap isn't settled.", "check_against_measurements": "We found no measured level of an identified defect in an amorphous nitride. In HSE06, eleven vertical levels in amorphous oxides were 0.9 eV from measured absorption, photoemission and detrapping energies (root mean square), which misses our bar of 0.6, though an absorption also has the attraction that these leave out. The error in a change was 1.2 eV, against 2.1 for predicting none. HSE06's thermodynamic levels in two silicate glasses failed against redox potentials in melts: under 80% of pairs were in order, and changes were worse than predicting none. A melt compensates each charge and these cells don't, and the errors follow the defect's charge, by about 1 eV for each unit.", "definitions": "A level is the Fermi level at which two relaxed charges are equal in energy, whatever barrier lies between them. A vertical level keeps the atoms of its first charge, and has no attraction between electron and hole. Each method's edges are its own highest filled and lowest empty levels of the same cell with nothing added. They can be tail states, and they and the film's own traps can lie on the miscoordinated atoms that a fast quench leaves. U is the level at which a charge gains an electron less that at which it loses one. It is given only at sites where every carrier is on or beside the defect, so its mean needn't be the difference of the mean levels. A carrier counts as spread if under about half of it lies in a sphere of 15 atoms' volume. So small a cell can't hold a shallow, hydrogen-like state. A state with no unpaired electron is spin-restricted. Each method has its own state of each charge, which is the lowest that it found, except that one with a spread carrier has to be 0.7 eV lower to count, and one with a carrier trapped elsewhere 0.5 eV. Charges that weren't tried can be lower, as the film itself can trap further carriers. A bond is any contact within 0.45 Å of the covalent radii's sum that no third atom bridges at over 80°. Formation energies have the Fermi level at the method's own valence edge, and exchange atoms with fcc Al. They leave out what the glass itself gained, where undoing the defect shows a gain. An atom's spin or share is that in its Voronoi cell.", "charges_tried": ["−1", "−2", "−3"], "site": "4 of 6", "place_angstrom": [1.27, 5.25, 1.97], "bonds_of_the_Al_that_was_there_in_r2scan": "N at 1.83, N at 1.84, N at 1.85, N at 1.94 Å", "the_host_cells_atoms_by_number_of_bonds_in_r2scan": {"Al": {"3": 1, "4": 46, "5": 7}, "N": {"3": 2, "4": 48, "5": 4}}, "structure_before_relaxing_made_from_the_r2scan_host": {"lattice_angstrom": [[10.64, 0.032, 0.076], [0.032, 10.43, -0.013], [0.077, -0.012, 10.576]], "positions_angstrom": {"Al1": [0.08, 3.07, 1.51], "Al2": [3.07, 3.38, 2.06], "Al3": [7.61, 7.32, 9.14], "Al4": [1.9, 0.42, 2.37], "Al5": [6.91, 9.7, 7.5], "Al6": [1.07, 4.01, 9.24], "Al7": [3.05, 5.89, 10.3], "Al8": [10.5, 1.34, 9.67], "Al9": [6.31, 9.8, 10.33], "Al10": [8.02, 2.43, 0.24], "Al11": [1.9, 6.52, 4.48], "Al12": [4.07, 3.33, 9.37], "Al13": [9.0, 4.56, 8.73], "Al14": [5.57, 10.04, 2.49], "Al15": [0.2, 6.33, 6.88], "Al16": [3.34, 9.03, 0.44], "Al17": [6.84, 1.03, 5.59], "Al18": [6.19, 1.98, 8.67], "Al19": [9.83, 1.32, 5.18], "Al20": [0.32, 9.42, 4.92], "Al21": [7.14, 7.57, 1.67], "Al22": [8.48, 9.58, 3.5], "Al23": [8.55, 4.41, 5.58], "Al24": [6.03, 8.56, 4.52], "Al25": [3.07, 5.5, 7.19], "Al26": [9.64, 6.77, 3.81], "Al27": [3.93, 2.73, 6.53], "Al28": [3.9, 0.07, 8.43], "Al29": [5.58, 2.26, 0.91], "Al30": [10.1, 0.77, 2.19], "Al31": [7.27, 4.97, 2.44], "Al32": [9.98, 9.31, 7.76], "Al33": [0.58, 8.18, 1.86], "Al34": [7.62, 2.28, 3.06], "Al35": [5.61, 3.94, 4.78], "Al36": [4.65, 7.67, 8.6], "Al37": [6.13, 4.9, 7.8], "Al38": [1.31, 8.48, 9.44], "Al39": [6.55, 5.11, 10.47], "Al40": [1.56, 1.09, 7.09], "Al41": [4.76, 6.52, 5.56], "Al42": [9.36, 9.02, 0.22], "Al43": [3.12, 8.49, 3.56], "Al44": [0.72, 3.85, 6.39], "Al45": [4.42, 5.67, 2.53], "Al46": [8.21, 7.48, 5.93], "Al47": [4.45, 10.44, 5.56], "Al48": [2.36, 1.4, 10.29], "Al49": [4.65, 2.03, 3.53], "Al50": [9.65, 6.08, 0.57], "Al51": [1.67, 2.32, 4.13], "Al52": [2.36, 8.47, 6.65], "Al53": [8.63, 2.49, 7.47], "N54": [3.01, 5.25, 1.38], "N55": [9.71, 9.47, 2.03], "N56": [10.6, 0.18, 6.51], "N57": [4.95, 9.48, 0.95], "N58": [7.79, 4.22, 7.28], "N59": [4.72, 4.62, 6.38], "N60": [1.64, 5.47, 5.97], "N61": [10.68, 4.83, 8.02], "N62": [0.83, 1.36, 0.94], "N63": [3.75, 7.24, 6.98], "N64": [3.74, 6.7, 3.94], "N65": [1.8, 8.37, 4.89], "N66": [5.96, 6.11, 1.59], "N67": [8.29, 8.37, 7.62], "N68": [3.0, 1.65, 3.05], "N69": [4.53, 3.91, 3.27], "N70": [0.29, 4.58, 0.42], "N71": [9.78, 2.97, 5.95], "N72": [6.18, 9.81, 5.86], "N73": [5.14, 1.95, 5.31], "N74": [9.07, 2.22, 1.83], "N75": [2.22, 9.07, 2.0], "N76": [7.67, 8.48, 10.61], "N77": [9.43, 6.05, 5.59], "N78": [1.22, 3.64, 2.88], "N79": [6.49, 6.97, 5.33], "N80": [6.93, 3.66, 1.12], "N81": [2.08, 2.57, 5.98], "N82": [2.85, 4.7, 8.9], "N83": [5.98, 6.44, 8.87], "N84": [4.34, 1.9, 8.16], "N85": [7.38, 3.95, 4.11], "N86": [0.79, 7.99, 7.64], "N87": [1.35, 2.11, 8.81], "N88": [9.18, 2.68, 9.31], "N89": [6.01, 1.41, 2.54], "N90": [8.37, 5.76, 9.91], "N91": [7.35, 1.2, 7.38], "N92": [10.2, 10.01, 9.45], "N93": [0.72, 6.65, 3.0], "N94": [8.64, 6.3, 2.25], "N95": [5.84, 3.79, 9.25], "N96": [2.64, 10.11, 9.72], "N97": [5.47, 9.42, 8.65], "N98": [0.48, 0.73, 3.77], "N99": [3.13, 7.59, 9.82], "N100": [10.71, 7.64, 0.24], "N101": [6.7, 1.21, 10.29], "N102": [3.04, 10.24, 6.79], "N103": [3.68, 2.52, 0.43], "N104": [9.35, 8.5, 4.69], "N105": [8.22, 0.94, 4.32], "N106": [6.93, 8.87, 2.96], "N107": [4.47, 9.58, 3.95]}}, "gap_in_hse06_ev": 3.6, "gap_in_r2scan_ev": 2.86, "levels": [{"charges": "−1/−2", "above_valence_edge_in_hse06_ev": 2.63, "below_conduction_edge_in_hse06_ev": 0.98, "above_valence_edge_in_r2scan_ev": 1.91}, {"charges": "−2/−3", "above_valence_edge_in_hse06_ev": 1.59, "below_conduction_edge_in_hse06_ev": 2.01, "above_valence_edge_in_r2scan_ev": 1.07}, {"charges": "−1/−3", "above_valence_edge_in_hse06_ev": 2.11, "below_conduction_edge_in_hse06_ev": 1.49, "above_valence_edge_in_r2scan_ev": 1.49}], "vertical_levels": [{"from_charge": "−2", "to_charge": "−3", "above_valence_edge_in_hse06_ev": 2.44, "below_conduction_edge_in_hse06_ev": 1.17}, {"from_charge": "−3", "to_charge": "−2", "above_valence_edge_in_hse06_ev": 0.77, "below_conduction_edge_in_hse06_ev": 2.83}], "u_by_charge_in_hse06_ev": {"−2": -1.04}, "states_in_hse06": [{"charge": "−1", "unpaired_electrons": 0, "carriers": "on or beside the defect", "lowest_of_the_charges_tried_at_fermi_levels": "below 2.11 eV", "formation_energy_in_r2scan_ev": 5.75, "correction_included_in_hse06_ev": 0.33, "new_bonds_between_anions": ["N65–N93 at 1.58 Å"], "other_minima": [{"uncorrected_energy_over_this_in_hse06_ev": 0.12, "unpaired_electrons": 0}], "unpaired_electrons_tried_in_either_method": [0, 2], "starts": {"HSE06": 2, "r²SCAN": 24}, "largest_force_ev_per_angstrom": 0.019, "relaxed_positions_of_atoms_that_moved_over_0.15_angstrom": {"Al1": [-0.09, 4.05, 1.96], "Al2": [3.0, 3.55, 2.02], "Al7": [2.5, 5.76, 10.46], "Al11": [2.04, 5.61, 4.05], "Al20": [0.19, 9.5, 4.86], "Al21": [6.53, 7.96, 1.43], "Al26": [9.81, 6.76, 3.96], "Al30": [10.18, 1.03, 2.17], "Al31": [7.52, 5.0, 2.46], "Al33": [0.6, 8.34, 1.93], "Al36": [4.55, 7.57, 8.66], "Al43": [3.06, 8.29, 3.51], "Al45": [4.58, 5.63, 2.48], "Al50": [9.88, 6.08, 0.52], "Al52": [2.28, 8.32, 6.53], "N54": [3.28, 5.24, 1.32], "N55": [9.72, 9.67, 2.03], "N57": [5.08, 9.17, 0.98], "N65": [1.55, 8.29, 4.64], "N66": [6.22, 6.17, 1.69], "N70": [0.56, 4.71, 0.25], "N74": [9.16, 2.52, 1.93], "N78": [1.34, 3.97, 3.21], "N93": [0.98, 7.23, 3.61], "N94": [9.35, 5.66, 2.4], "N99": [2.98, 7.47, 9.85], "N102": [2.96, 10.13, 6.71]}}, {"charge": "−2", "unpaired_electrons": 1, "carriers": "on or beside the defect", "formation_energy_in_r2scan_ev": 7.66, "correction_included_in_hse06_ev": 1.02, "Al_atoms_that_moved_over_1.2_angstrom_and_may_have_moved_the_defect": 1, "atoms_with_most_spin": [{"atom": "N78", "spin": 0.81, "from_where_the_vacancy_was_made_angstrom": 1.9, "bonds": "Al at 1.84, Al at 1.87, Al at 2.04 Å"}], "unpaired_electrons_tried_in_either_method": [1], "starts": {"HSE06": 3, "r²SCAN": 12}, "largest_force_ev_per_angstrom": 0.009, "relaxed_positions_of_atoms_that_moved_over_0.15_angstrom": {"Al1": [1.18, 5.12, 1.94], "Al7": [2.54, 5.8, 10.35], "Al8": [10.52, 1.41, 9.85], "Al30": [10.18, 0.95, 2.15], "N62": [0.94, 1.24, 0.93], "N70": [0.6, 4.99, 0.18], "N74": [8.88, 2.03, 1.76], "N78": [1.34, 3.67, 3.08]}}, {"charge": "−3", "unpaired_electrons": 0, "lowest_of_the_charges_tried_at_fermi_levels": "above 2.11 eV", "formation_energy_in_r2scan_ev": 8.73, "correction_included_in_hse06_ev": 2.13, "Al_atoms_that_moved_over_1.2_angstrom_and_may_have_moved_the_defect": 1, "unpaired_electrons_tried_in_either_method": [0], "starts": {"HSE06": 2, "r²SCAN": 10}, "largest_force_ev_per_angstrom": 0.009, "relaxed_positions_of_atoms_that_moved_over_0.15_angstrom": {"Al1": [1.19, 5.09, 1.98], "Al7": [2.53, 5.8, 10.36], "Al8": [10.52, 1.41, 9.87], "Al11": [1.9, 6.36, 4.37], "Al30": [10.18, 0.95, 2.15], "Al50": [9.74, 6.18, 0.5], "N62": [0.92, 1.2, 0.92], "N70": [0.61, 5.0, 0.18], "N74": [8.86, 2.01, 1.75], "N78": [1.44, 3.81, 3.19], "N92": [10.09, 10.13, 9.43], "N100": [10.69, 7.8, 0.21]}}]}